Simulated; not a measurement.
{"material": "Cr(110) on NiGe(210) (MnP structure)", "family": "metal films on silicides and a germanide", "design": {"metal": "Cr(110)", "substrate": "NiGe(210)"}, "interface": "Cr(110) on NiGe(210) (MnP structure)", "metal_structure": "bcc", "model": "A clean film on a clean face, at 0 K. It is strained to a common cell with at least six of its atoms to a layer, and never to a smaller one or a multiple of that, even where the two lattices match, so it usually meets the face at many different sites. The work of adhesion is the work to part them, or twice the metal's surface energy if that is less. The contact angle follows from it by the Young–Dupré equation.", "method": "r²SCAN+rVV10 with PAW at 450 eV, in our DFT code. The learned potential PET-MAD searched for the face's reconstruction and the film's placing, and DFT relaxed the lowest that it found, with the ceramic's lower half held and the film's outer layers rigid. There is no dipole correction. Each material's crystal and surface energy, and an insulator's band edges, were calculated once beforehand, and aren't among this design's timed runs.", "check_against_measurements": {"summary": "No measurement of wetting was found for these crystals, so the values are unchecked. On insulating oxides and halides, the same method's changes were 0.73 J/m² off, against 0.84 for predicting none.", "properties": {}}, "warnings": ["This method makes chromium far too magnetic, with 2.4 to 2.8 μB inside test films and a lattice constant of 2.945 Å in our DFT code, and 2.7 μB and 2.950 Å for the crystal in VASP, against a measured 0.62 μB and 2.884 Å (as quoted by Harris-Lee et al. 2021, arXiv:2103.02532). Held nonmagnetic, in cells of other strains, its surface energy was a quarter higher, and its work to part about 0.1 J/m² higher on three oxides and 1.0 higher on one nitride. So its values needn't be real chromium's.", "The pair was screened for reactions by a potential with no spin, which can miss this metal's."], "work_of_adhesion_J_per_m2": 3.17, "work_to_part_J_per_m2": 3.17, "work_to_part_before_sides_relax_J_per_m2": 4.2, "work_to_part_by_PET_MAD_J_per_m2": 3.36, "contact_angle_degrees": 89, "metal_surface_energy_J_per_m2": 3.13, "ceramic_surface_energy_mean_of_both_faces_J_per_m2": 1.72, "first_layer_above_highest_ceramic_atom_angstrom": 1.89, "first_layer_to_nearest_ceramic_atom": {"Cr–Ge": {"least_angstrom": 2.49, "mean_angstrom": 2.76}, "Cr–Ni": {"least_angstrom": 2.36, "mean_angstrom": 2.55}}, "in_the_top_angstrom_of_a_cell_of_the_bare_face": "2 Ge and 2 Ni", "area_angstrom2": 50.2, "film_principal_strains": [0.0414, -0.0184], "angle_as_laid_between_film_shortest_in_plane_bond_and_face_shortest_repeat_degrees": 56.3, "k_mesh": [5, 3, 1], "crystals": ["NiGe is indexed in Pnma, with a = 5.301 Å, b = 3.433 Å, c = 5.782 Å, as DFT relaxed it. It started from the Crystallography Open Database's entry 9008935, which PET-MAD relaxed first."], "structure_relaxed_by_PET_MAD": {"cell_angstrom": [[0.0, 5.782, 0.0], [-8.674, 0.0, 0.0], [0.0, 0.0, 26.255]], "elements": ["Ge", "Ge", "Ni", "Ni", "Ni", "Ni", "Ge", "Ge", "Ge", "Ge", "Ni", "Ni", "Ni", "Ni", "Ge", "Ge", "Ge", "Ge", "Ni", "Ni", "Ni", "Ni", "Ge", "Ge", "Ge", "Ge", "Ni", "Ni", "Ni", "Ni", "Ge", "Ge", "Cr", "Cr", "Cr", "Cr", "Cr", "Cr", "Cr", "Cr", "Cr", "Cr", "Cr", "Cr", "Cr", "Cr", "Cr", "Cr", "Cr", "Cr", "Cr", "Cr", "Cr", "Cr", "Cr", "Cr", "Cr", "Cr", "Cr", "Cr", "Cr", "Cr", "Cr", "Cr"], "positions_angstrom": [[-2.735, 2.131, 5.501], [-7.071, 0.762, 5.5], [-4.778, 1.052, 5.89], [-0.441, 1.838, 5.889], [-6.066, 4.835, 6.836], [-1.729, 3.838, 6.836], [-8.047, 3.65, 6.747], [-3.71, 5.022, 6.747], [-5.585, 2.498, 7.448], [-1.247, 0.392, 7.448], [-7.528, 1.122, 7.849], [-3.192, 1.768, 7.849], [-0.14, 4.674, 8.862], [-4.478, 3.999, 8.862], [-2.131, 3.388, 9.092], [-6.468, 5.285, 9.092], [-8.265, 2.382, 9.683], [-3.927, 0.509, 9.687], [-1.578, 1.138, 9.773], [-5.916, 1.753, 9.776], [-2.95, 4.591, 10.911], [-7.29, 4.08, 10.91], [-4.972, 3.389, 11.07], [-0.633, 5.288, 11.071], [-2.752, 2.514, 12.566], [-7.088, 0.376, 12.561], [-5.079, 1.744, 12.725], [-9.42, 1.144, 12.732], [-5.914, 4.163, 13.022], [-1.572, 4.504, 13.02], [-8.133, 3.088, 12.867], [-3.794, 5.581, 12.868], [-10.207, 5.823, 14.933], [-14.488, 5.828, 14.828], [-10.148, 8.615, 14.829], [-14.544, 8.618, 14.93], [-12.333, 7.208, 14.846], [-7.995, 7.239, 14.845], [-12.355, 4.21, 14.862], [-8.018, 4.453, 14.865], [-12.356, 5.749, 16.738], [-7.999, 5.8, 16.75], [-12.337, 8.646, 16.749], [-8.018, 8.696, 16.738], [-10.172, 7.228, 16.758], [-14.51, 7.218, 16.757], [-10.18, 4.341, 16.75], [-14.516, 4.322, 16.751], [-10.179, 5.777, 18.673], [-14.516, 5.777, 18.673], [-10.179, 8.668, 18.673], [-14.516, 8.668, 18.673], [-12.347, 7.223, 18.673], [-8.01, 7.223, 18.673], [-12.347, 4.332, 18.673], [-8.01, 4.332, 18.673], [-12.347, 5.777, 20.755], [-8.01, 5.777, 20.755], [-12.347, 8.668, 20.755], [-8.01, 8.668, 20.755], [-10.179, 7.223, 20.755], [-14.516, 7.223, 20.755], [-10.179, 4.332, 20.755], [-14.516, 4.332, 20.755]]}, "structure_relaxed_by_DFT": {"cell_angstrom": [[0.0, 5.782, 0.0], [-8.674, 0.0, 0.0], [0.0, 0.0, 26.255]], "elements": ["Ge", "Ge", "Ni", "Ni", "Ni", "Ni", "Ge", "Ge", "Ge", "Ge", "Ni", "Ni", "Ni", "Ni", "Ge", "Ge", "Ge", "Ge", "Ni", "Ni", "Ni", "Ni", "Ge", "Ge", "Ge", "Ge", "Ni", "Ni", "Ni", "Ni", "Ge", "Ge", "Cr", "Cr", "Cr", "Cr", "Cr", "Cr", "Cr", "Cr", "Cr", "Cr", "Cr", "Cr", "Cr", "Cr", "Cr", "Cr", "Cr", "Cr", "Cr", "Cr", "Cr", "Cr", "Cr", "Cr", "Cr", "Cr", "Cr", "Cr", "Cr", "Cr", "Cr", "Cr"], "positions_angstrom": [[-2.735, 2.131, 5.501], [-7.071, 0.762, 5.5], [-4.778, 1.052, 5.89], [-0.441, 1.838, 5.889], [-6.066, 4.835, 6.836], [-1.729, 3.838, 6.836], [-8.047, 3.65, 6.747], [-3.71, 5.022, 6.747], [-5.585, 2.498, 7.448], [-1.247, 0.392, 7.448], [-7.528, 1.122, 7.849], [-3.192, 1.768, 7.849], [-0.14, 4.674, 8.862], [-4.478, 3.999, 8.862], [-2.131, 3.388, 9.092], [-6.468, 5.285, 9.092], [-8.308, 2.378, 9.648], [-3.971, 0.514, 9.65], [-1.615, 1.119, 9.799], [-5.953, 1.771, 9.801], [-2.95, 4.61, 10.85], [-7.287, 4.062, 10.85], [-4.96, 3.41, 11.065], [-0.623, 5.263, 11.065], [-2.737, 2.46, 12.426], [-7.073, 0.43, 12.424], [-5.088, 1.762, 12.689], [-9.426, 1.127, 12.69], [-5.985, 4.205, 12.959], [-1.646, 4.464, 12.958], [-8.206, 3.079, 12.752], [-3.869, 5.59, 12.753], [-10.21, 5.807, 14.902], [-14.474, 5.824, 14.814], [-10.137, 8.627, 14.814], [-14.547, 8.644, 14.902], [-12.318, 7.22, 14.826], [-7.981, 7.23, 14.826], [-12.35, 4.257, 14.843], [-8.013, 4.412, 14.843], [-12.349, 5.768, 16.911], [-8.0, 5.796, 16.913], [-12.337, 8.654, 16.913], [-8.012, 8.682, 16.911], [-10.172, 7.226, 16.922], [-14.509, 7.224, 16.922], [-10.178, 4.329, 16.904], [-14.515, 4.339, 16.904], [-10.177, 5.779, 18.986], [-14.515, 5.779, 18.986], [-10.177, 8.67, 18.986], [-14.515, 8.67, 18.986], [-12.346, 7.225, 18.987], [-8.009, 7.225, 18.987], [-12.346, 4.334, 18.987], [-8.009, 4.334, 18.987], [-12.346, 5.779, 21.069], [-8.009, 5.779, 21.069], [-12.346, 8.67, 21.069], [-8.009, 8.67, 21.069], [-10.177, 7.225, 21.069], [-14.515, 7.225, 21.069], [-10.177, 4.334, 21.069], [-14.515, 4.334, 21.069]]}, "run_times": ["search of a film's placings with PET-MAD (64 atoms): 57 s on 16 vCPUs (AMD EPYC).", "r²SCAN+rVV10 relaxation of a slab in our DFT code, 7 runs (32 to 64 atoms): 24 to 615 s each on 16 vCPUs (AMD EPYC, Intel Xeon)."]}